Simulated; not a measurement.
{"formula": "KTiCl3", "space_group": "P1", "property": "a calculation that gave no result", "of": {"calculation": "the dielectric response"}, "method": {"name": "the dielectric response, for the crystal as relaxed in r²SCAN+U+rVV10 (U = 1.4 eV on Ti)", "program": "dft"}, "notes": ["Perturbation theory here doesn't take r²SCAN+U+rVV10 with spin. So this calculation moves atoms for the vibrations and the Born charges, and takes the electronic permittivity from HSE06, or failing that from PBEsol. It also repeats the whole in PBEsol, for comparison.", "The remaining notes are on the crystal's structure and ground state.", "In our tests on five chlorides and bromides, the gap in r²SCAN with a U was up to 1.5 eV too narrow.", "r²SCAN+U+rVV10 can choose the wrong magnetic order, or give one to a crystal that really has none.", "With a U, an order of the d orbitals can distort a crystal far more than it really does."], "caution": "The crystal's structure or ground state is in some doubt; see the notes after the results.", "structure": {"cell": {"a": 6.321, "b": 11.806, "c": 11.939, "alpha": 60.59, "beta": 89.99, "gamma": 89.98}, "sites": [["K", "1a", 0, 0, 0], ["K", "1a", 0.0004, 0.3388, 0.3195], ["K", "1a", 0.0103, 0.6608, 0.6597], ["K", "1a", 0.4973, 0.3238, 0.6746], ["K", "1a", 0.4965, 0.6643, 0.9899], ["K", "1a", 0.5065, 0.0061, 0.3323], ["Ti", "1a", 0.1582, 0.3316, 0.9967], ["Ti", "1a", 0.3642, 0.9998, 0.6623], ["Ti", "1a", 0.3716, 0.6654, 0.3292], ["Ti", "1a", 0.6447, 0.3322, 0.9959], ["Ti", "1a", 0.8502, 0.9989, 0.6634], ["Ti", "1a", 0.8572, 0.6645, 0.3303], ["Cl", "1a", 0.1079, 0.0328, 0.484], ["Cl", "1a", 0.1077, 0.1441, 0.7], ["Cl", "1a", 0.1091, 0.8176, 0.8087], ["Cl", "1a", 0.1146, 0.6912, 0.1525], ["Cl", "1a", 0.1153, 0.8169, 0.3577], ["Cl", "1a", 0.1165, 0.4848, 0.4802], ["Cl", "1a", 0.3999, 0.506, 0.833], ["Cl", "1a", 0.4005, 0.1677, 0.9835], ["Cl", "1a", 0.4008, 0.3239, 0.1692], ["Cl", "1a", 0.6071, 0.9754, 0.8428], ["Cl", "1a", 0.608, 0.8439, 0.6343], ["Cl", "1a", 0.609, 0.1814, 0.5091], ["Cl", "1a", 0.6152, 0.5207, 0.2862], ["Cl", "1a", 0.6146, 0.6279, 0.5135], ["Cl", "1a", 0.6158, 0.8503, 0.1843], ["Cl", "1a", 0.8998, 0.1598, 0.1578], ["Cl", "1a", 0.9002, 0.4937, 0.0071], ["Cl", "1a", 0.9007, 0.3407, 0.8264]], "relaxed_in": "r²SCAN+U+rVV10 (U = 1.4 eV on Ti)", "starting_structure": "a calculated one from the Materials Project"}, "ground_state": {"method": "r²SCAN+U+rVV10", "program": "dft", "energy_above_hull_meV_per_atom": 10, "magnetic_order": "antiferromagnetic", "kind_of_order_is_decided_in_this_method": false}, "notes_on_the_results": {"notes": ["It was stopped before it finished.", "The remaining notes are on the crystal's structure and ground state.", "The crystal's relaxation began in space group P6_3 with 30 atoms in the primitive cell, and didn't keep that symmetry.", "Started from a learned potential's guess instead, DFT relaxes the crystal into another form, with space group P1 and 25.73 Å³ per atom, which is 6 meV per atom lower.", "The crystal lies 10 meV per atom above another structure of this formula, one from our own calculations in space group Pnma."]}, "run_times": {"this_calculation": ["r²SCAN+U+rVV10 finite-difference Γ-point phonons with their ground state, unfinished (60 atoms, 12 k-points, spin-polarised): 14 h on 16 vCPUs (Intel Xeon)."]}}